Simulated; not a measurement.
{"formula": "AmHf(BO3)2", "space_group": "R-3c", "property": "refractive index and optical absorption", "method": {"name": "r²SCAN by independent particles, moved to HSE06's gap, without excitons, local fields, phonons or spin–orbit coupling", "program": "dft", "known_error": "In our test on PbTe, whose gap spin–orbit coupling nearly closes, this method falsely made it a solar cell of 28% efficiency."}, "notes": ["Spin–orbit coupling, which is left out, splits a partly filled f shell, and may change the gap and this spectrum markedly.", "The onsets share the error of HSE06's gap. We have no test on such magnets, and in our tests on four magnetic dioxides of actinides HSE06 missed the measured gap by 0.3 eV on average.", "The remaining notes are on the crystal's structure and ground state.", "Nearly all the compounds of Am from which the hull is built are copies of like elements' compounds, so a missing competing phase is likelier than usual.", "A partly filled 5f shell has several states in r²SCAN, and a calculation can end in one that is up to 0.1 eV per atom above the lowest, with another gap and another ranking of the magnetic orders. In our tests against measurement, r²SCAN bound trivalent americium too weakly, by about 0.8 eV for each Am atom, and tetravalent by 0.4. So it can make americium divalent where it really isn't.", "The ground state's moments on americium are the spins alone, without the orbital moments that spin–orbit coupling brings. In trivalent americium, the usual kind, the orbital moment cancels the spin, so americium may really have no moment.", "r²SCAN puts the filled 5f levels of americium too high and the empty ones too low, so the real gap may be much wider than r²SCAN's, as it was by 1.5 to 2 eV in our tests of three dioxides.", "With spin–orbit coupling a gap in r²SCAN is usually too narrow, so it needn't be nearer the real one than the gap without.", "r²SCAN can choose the wrong magnetic order, or give one to a crystal that really has none."], "caution": "Some of these results are doubtful; see the notes after them.", "structure": {"cell": {"a": 5.036, "c": 33.281}, "sites": [["Am", "6a", 0, 0, 0.25], ["Hf", "6b", 0, 0, 0], ["B", "12c", 0, 0, 0.1303], ["O", "36f", 0.0366, 0.4265, 0.2964]], "relaxed_in": "r²SCAN", "starting_structure": "a guess, made by putting other elements into another crystal's structure, with its cell estimated from like compounds, by learned potentials and a fit to DFT's volumes"}, "values": {"refractive_index_at_long_wavelengths": 1.93, "electronic_permittivity": 3.74, "refractive_index_at_589_nm": 2.04, "refractive_index_at_589_nm_by_polarisation": {"across c": 2.03, "along c": 2.05}, "birefringence_at_long_wavelengths": 0.021, "birefringence_at_589_nm": 0.017, "abbe_number": null, "onset_of_direct_absorption_at_1_per_μm_eV": 2.72, "onset_above_band_gap_eV": 0.3, "onset_of_direct_absorption_at_10_per_μm_eV": 2.93, "direct_absorption_at_589_nm_per_μm": 0, "efficiency_of_an_ideal_solar_cell_0.5_μm_thick_by_direct_absorption_percent": 7.6}, "ground_state": {"method": "r²SCAN", "program": "dft", "energy_above_hull_meV_per_atom": 18, "magnetic_order": "ferromagnetic", "kind_of_order_is_decided_in_this_method": false}, "notes_on_the_results": {"notes": ["Spin–orbit coupling takes much of r²SCAN's gap, so this spectrum, which lacks it, may be far from the real one.", "Every transition is moved up by 1.31 eV, which makes the least direct gap 2.44 eV, as in HSE06. The band gap in HSE06 is 2.42 eV, and without phonons nothing is absorbed between the two.", "The transition across r²SCAN's least direct gap, at Γ, is forbidden or nearly so: its Kane energy 2|p|²/m is under 0.01 eV. No transition at that point up to 3.0 eV higher has a mean Kane energy of 1 eV.", "Up to 9 eV, the mean ε₂, smoothed by 0.1 eV, has 5 peaks, of which the lowest in energy and the most prominent are 2.4 at 3.2 eV, 1.4 at 4.5 eV, 0.69 at 6.8 eV and 4.6 at 8.8 eV.", "The mean index rises by 0.1471 from 656 to 486 nm, for an Abbe number of 7.0, which doesn't count, since the crystal absorbs at or near those wavelengths.", "Sunlight (AM1.5G) offers 7.2 mA/cm² above the band gap of 2.42 eV, of which a film 500 nm thick on a mirror, with no reflection at its front, absorbs 3.9. With only the radiative loss of a perfect absorber with that gap, a film's efficiency would be 7.6%. That is as uncertain as the absorption near the edge.", "The shift exceeds the gap that it corrects, so the strength of the absorption near the edge is uncertain. Where that absorption is strong, the index is uncertain too, even at long wavelengths. In a magnet one shift for all transitions is crude, and those within an ion's own shell, which colour many such crystals, are missing. With Am, spin–orbit coupling could lower the edge by anything from almost nothing to about 1.2 eV, and no value from this spectrum is corrected for that. If p, d or f levels of Am form a band edge, spin–orbit coupling mixes them, which can brighten a weak or forbidden transition, though not one that parity forbids. r²SCAN misplaces the f levels of Am, so the transitions from or to them are unreliable.", "The remaining notes are on the crystal's structure and ground state.", "The magnetic order is undecided, since the lowest states are too close to rank with confidence.", "The gap depends on the order: in r²SCAN and on the same k-points, another state, with opposed spins and no net moment, has a gap that is 0.09 eV wider."]}, "run_times": {"this_property": ["HSE06 single point with band energies (20 atoms, 32 k-points, bands at 1 k-point, spin-polarised): 87 s on 16 vCPUs (Intel Xeon).", "PBEsol+U single point (20 atoms, 16 k-points, spin-polarised): 10 s on 4 vCPUs (Intel Xeon).", "HSE06 single point (20 atoms, 32 k-points, spin-polarised): 91 s on 16 vCPUs (Intel Xeon).", "r²SCAN single point with independent-particle optics, 2 runs (20 atoms, 200 k-points, spin-polarised): 37 s (1 k-point for the optics, 60 empty bands) and 7.1 min (90 empty bands, k·p interpolation between the k-points) on 16 vCPUs (Intel Xeon).", "Together these used 2.9 vCPU-hours."]}}